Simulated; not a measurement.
{"subject": "SiGe with Pb on 1.56% of the Si sites (3.7×10²⁰ cm⁻³)", "series": ["Dopants on 1.56% of the Si sites of SiGe (3.7×10²⁰ cm⁻³)", "Pb on Si in SiGe"], "host": {"name": "SiGe", "space_group": "F-43m", "conventional_vectors_ang": {"a": [5.547, 0.0, 0.0], "b": [0.0, 5.547, 0.0], "c": [0.0, 0.0, 5.547]}, "about": "Its lattice was relaxed beforehand in our DFT code, with r²SCAN. It's an ordered model of an alloy whose real crystals are usually disordered.", "conduction_edge_at": "0.83 of the way from Γ to X", "valence_edge_at": "Γ"}, "cell": {"about": "One neutral dopant in a periodic cell with the undoped lattice, so the dopants form an ordered array, all of them substitutional, with no pairs, clusters or compensating defects. It doesn't show whether so much can be dissolved, or how much of it would be active in a real sample. In particular, one neutral dopant can't form a negative DX centre by taking another's electron.", "formula": "Ge64Si63Pb", "nearest_dopants_apart_ang": 15.7, "vectors_ang": [[0.0, 11.094, 11.094], [11.094, 0.0, 11.094], [11.094, 11.094, 0.0]]}, "structure": {"method": "r²SCAN in VASP 6.6.1 (our patched build), on a k-mesh of 3×3×3, through Γ, with our own optimiser. PBEsol first relaxed 6 starts with no symmetry in a cell of 64 atoms: the dopant on its site, with its neighbours moved out or in, with a bond broken in either of two ways, and shaken. r²SCAN then relaxed the lowest few there, each with the symmetry that it nearly had, and the best once more with no symmetry and a bond stretched. The lowest, and up to three others that might be lower at this concentration, were then relaxed in this cell. A form with less symmetry is taken only if it's lower by about 0.03 eV. In r²SCAN, a dopant whose valence differs from the replaced atom's began with a moment, and unless one is given lost it, or was lower without it. A hybrid's own relaxation, which wasn't run, might trap a carrier that this leaves free.", "site": "Si site, beside 4 Ge", "point_group": "-43m", "keeps_the_site's_symmetry": true, "dopant's_move_ang": 0.0, "bonds_ang": ["Ge 2.615", "Ge 2.615", "Ge 2.615", "Ge 2.615"], "the_replaced_atom's_bonds_ang": ["Ge 2.402", "Ge 2.402", "Ge 2.402", "Ge 2.402"], "atoms_near_the_dopant_ang": ["Pb 0.000 0.000 0.000", "Ge 1.510 -1.510 1.510", "Ge 1.510 1.510 -1.510", "Ge -1.510 -1.510 -1.510", "Ge -1.510 1.510 1.510", "Si 2.806 2.806 -0.002", "Si -2.806 -2.806 -0.002", "Si 2.806 -0.002 2.806", "Si 0.002 -2.806 2.806", "Si -2.806 -0.002 -2.806", "Si 0.002 2.806 -2.806", "Si -0.002 2.806 2.806", "Si -2.806 0.002 2.806", "Si -2.806 2.806 0.002", "Si -0.002 -2.806 -2.806", "Si 2.806 0.002 -2.806", "Si 2.806 -2.806 0.002"]}, "lattice_strain": {"method": "r²SCAN in VASP 6.6.1 (our patched build): the doped cell's stress, less the undoped cell's and corrected for the plane waves' cutoff and the forces left on its atoms, over the host's stiffness. This is the strain that would free the cell, to first order, averaged over the dopant's orientations. It includes the free carriers' own effect. The bands below are at the undoped lattice, and the gap's further change is the undoped host's under this strain, in r²SCAN.", "known_error": "Against measured lattices, for 17 dopants in Si, Ge, diamond, GaAs, GaSb and two oxides, the median error in the strain over the dopants' density was 0.25 Å³, or 9%, with every sign right, which passed our check. In those oxides, Nb's in SrTiO₃ was 1% too large, and Sn's in In₂O₃ 37% too small. It has no layered host.", "mean_linear_strain_percent": 0.193, "linear_strain_over_the_dopants'_density_ang3": 5.28, "gap's_further_change_eV": 0.009}, "bands": {"method": "Each method is a self-consistent run in VASP 6.6.1 (our patched build) on the structure above, with a Gaussian smearing of 0.08 eV and no spin–orbit coupling. Our own script unfolds its orbitals by projecting them on the host's Bloch states. A doped cell's band edge is where most of the weight of the host's edge state has gone, so the dopant's own states may lie in the gap beyond it. Where the dopant splits degenerate states, an edge or valley is the mean of those that fold onto one k-point of the cell. Changes are from the same cell with no dopant, and an edge's own shift is against the mean potential at the cores of the host's atoms beyond the dopant's neighbours. A share on an atom is that of the weight within all the atoms' spheres. Carriers count as free where over half of their orbital (or 35%, if that gives a whole number of them) lies on the host's few states nearest the edge, or nearly all on its nearest dozen, and the edge itself holds some. Two filled orbitals that share one such state evenly count as one. The plane waves reach 330 eV, with the PAW files Ge_GW, Pb_d_GW and Si_GW. HSE06 takes Pb_d for the dopant. The array folds host states near the conduction edge onto each other, and the dopant's self-consistent potential mixes them. The scattering potential is the root-mean-square matrix element between those that first become nearly level, about 0.04 eV from the edge and 0.57 Å⁻¹ apart, times the cell's volume. Where a second band is nearly level at the same wavevector, the mean includes the element with it too, which may be zero by symmetry. In the Born approximation the rate of scattering between them goes as its square. It isn't a mobility, and says nothing of scattering between other states. It's left out where the dopant mixes them strongly with further levels.", "known_error": "For 11 isovalent dopants in tetrahedral hosts and In₂O₃, HSE06's change of gap, with the lattice free, always had the measured sign, and a median error of 0.02 eV, or 18% (15 to 34% in the meta-GGAs). It missed our check on the differences between one host's dopants. In our tests on F in ZnO and Al in Si, a cutoff of 620 eV with finer grids moved the meta-GGAs' change of gap, Fermi level and mass by at most 1%. For Al in 54 atoms of Si, a finer k-mesh moved HSE06's by 3%, 1% and under 1%. The array's shape matters. For 147 dopants in two shapes of cell, scaled to one concentration, r²SCAN's change of gap differed by a median of 0.012 eV (28% of it), and for one in ten by over 0.04 eV, or more than its own size.", "HSE06, a screened hybrid": {"k_mesh": "2×2×2, through Γ", "spin": "It was run without spin.", "outcome": "It gives no free carriers.", "undoped_gap_eV": 1.092, "gap_change_eV": -0.039, "conduction_edge": {"shift_eV": -0.001, "weight_kept_percent": 98, "on_the_dopant_percent": 0.9}, "valence_edge": {"shift_eV": 0.037, "weight_kept_percent": 96, "on_the_dopant_percent": 2.5}, "gap_between_the_cell's_filled_and_empty_bands_at_the_k_points_run_eV": 1.053, "next_valleys": [{"band": "conduction", "at": "L", "from_the_edge_when_undoped_eV": 0.427, "change_eV": -0.01}], "conduction_band_at_the_level_that_one_electron_for_each_dopant_would_reach": {"slope_over_the_undoped_band's": 1.0, "at_each_pair_of_k_points": [0.99, 1.0], "with_only_the_seven_nearest_put_down_to_the_array": 0.99, "with_the_array's_own_slowing": 0.99, "weight_kept_percent": 98, "on_the_dopant_percent": 0.9, "mostly_in_its_shell": "s", "on_the_replaced_atom_when_undoped_percent": 0.7}, "scattering_potential_for_electrons_eV_ang3": 39.0}, "r²SCAN, a meta-GGA": {"k_mesh": "5×5×5, through Γ", "spin": "It was run without spin.", "outcome": "It gives no free carriers.", "undoped_gap_eV": 0.774, "gap_change_eV": -0.035, "conduction_edge": {"shift_eV": -0.001, "weight_kept_percent": 98, "on_the_dopant_percent": 1.0}, "valence_edge": {"shift_eV": 0.034, "weight_kept_percent": 97, "on_the_dopant_percent": 2.4}, "gap_between_the_cell's_filled_and_empty_bands_at_the_k_points_run_eV": 0.739, "next_valleys": [{"band": "conduction", "at": "L", "from_the_edge_when_undoped_eV": 0.421, "change_eV": -0.013}], "conduction_band_at_the_level_that_one_electron_for_each_dopant_would_reach": {"slope_over_the_undoped_band's": 1.0, "at_each_pair_of_k_points": [0.99, 1.0], "with_only_the_seven_nearest_put_down_to_the_array": 0.99, "with_the_array's_own_slowing": 0.99, "weight_kept_percent": 98, "on_the_dopant_percent": 1.0, "mostly_in_its_shell": "s", "on_the_replaced_atom_when_undoped_percent": 0.7}, "scattering_potential_for_electrons_eV_ang3": 42.0}, "TASK, a meta-GGA made for band gaps": {"k_mesh": "5×5×5, through Γ", "spin": "It was run without spin.", "outcome": "It gives no free carriers.", "undoped_gap_eV": 1.105, "gap_change_eV": -0.04, "conduction_edge": {"shift_eV": -0.004, "weight_kept_percent": 96, "on_the_dopant_percent": 1.0}, "valence_edge": {"shift_eV": 0.037, "weight_kept_percent": 97, "on_the_dopant_percent": 2.3}, "gap_between_the_cell's_filled_and_empty_bands_at_the_k_points_run_eV": 1.065, "next_valleys": [{"band": "conduction", "at": "L", "from_the_edge_when_undoped_eV": 0.541, "change_eV": 0.003}], "conduction_band_at_the_level_that_one_electron_for_each_dopant_would_reach": {"slope_over_the_undoped_band's": 0.99, "at_each_pair_of_k_points": [0.99, 1.0], "with_only_the_seven_nearest_put_down_to_the_array": 0.99, "with_the_array's_own_slowing": 0.99, "weight_kept_percent": 97, "on_the_dopant_percent": 1.0, "mostly_in_its_shell": "s", "on_the_replaced_atom_when_undoped_percent": 0.7}, "scattering_potential_for_electrons_eV_ang3": 57.0}, "LAK, a meta-GGA made for gaps and bonding": {"k_mesh": "5×5×5, through Γ", "spin": "It was run without spin.", "outcome": "It gives no free carriers.", "undoped_gap_eV": 1.111, "gap_change_eV": -0.047, "conduction_edge": {"shift_eV": -0.002, "weight_kept_percent": 97, "on_the_dopant_percent": 0.9}, "valence_edge": {"shift_eV": 0.045, "weight_kept_percent": 95, "on_the_dopant_percent": 2.9}, "gap_between_the_cell's_filled_and_empty_bands_at_the_k_points_run_eV": 1.064, "next_valleys": [{"band": "conduction", "at": "L", "from_the_edge_when_undoped_eV": 0.451, "change_eV": -0.027}], "conduction_band_at_the_level_that_one_electron_for_each_dopant_would_reach": {"slope_over_the_undoped_band's": 1.0, "at_each_pair_of_k_points": [0.99, 1.0], "with_only_the_seven_nearest_put_down_to_the_array": 0.99, "with_the_array's_own_slowing": 0.99, "weight_kept_percent": 97, "on_the_dopant_percent": 1.0, "mostly_in_its_shell": "s", "on_the_replaced_atom_when_undoped_percent": 0.7}, "scattering_potential_for_electrons_eV_ang3": 44.0}, "agreement": "The methods agree on the number of free carriers. At the undoped lattice the gap narrows in HSE06, r²SCAN, TASK and LAK."}, "run_times": ["PBEsol relaxation of a doped cell in VASP, 6 runs (64 atoms): 194 to 347 s each on 8 vCPUs (AMD EPYC).", "r²SCAN relaxation of a doped cell in VASP (64 atoms): 271 s on 16 vCPUs (AMD EPYC).", "r²SCAN relaxation of a doped cell in VASP, 2 runs (64 to 128 atoms): 874 to 1,657 s each on 32 vCPUs (AMD EPYC).", "r²SCAN stress of the doped cell in VASP (128 atoms): 2,395 s on 32 vCPUs (AMD EPYC).", "r²SCAN stress of the undoped cell in VASP (128 atoms): 1,662 s on 32 vCPUs (AMD EPYC).", "r²SCAN bands of the doped cell in VASP (128 atoms): 1,388 s on 32 vCPUs (AMD EPYC).", "r²SCAN bands of the undoped cell in VASP (128 atoms): 1,209 s on 32 vCPUs (AMD EPYC).", "TASK bands of the doped cell in VASP (128 atoms): 1,601 s on 32 vCPUs (AMD EPYC).", "TASK bands of the undoped cell in VASP (128 atoms): 1,168 s on 32 vCPUs (AMD EPYC).", "LAK bands of the doped cell in VASP (128 atoms): 1,282 s on 32 vCPUs (AMD EPYC).", "LAK bands of the undoped cell in VASP (128 atoms): 1,206 s on 32 vCPUs (AMD EPYC).", "HSE06 bands of the doped cell in VASP (128 atoms): 8,743 s on 32 vCPUs (Intel Xeon).", "HSE06 bands of the undoped cell in VASP (128 atoms): 9,021 s on 32 vCPUs (Intel Xeon)."]}